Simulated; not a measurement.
{"formula": "CaRuIrP2", "space_group": "I-4m2", "property": "electric field gradients and quadrupole couplings", "method": {"name": "r²SCAN", "program": "dft", "known_error": "These runs use's own PAW data, which differ from the ground state's."}, "notes": ["The gradients are for atoms at rest. Vzz is the tensor's principal value of largest size. A coupling is the size of eQVzz/h, for the isotope's tabulated quadrupole moment Q (Stone, IAEA, INDC(NDS)-0833, 2021).", "Spin–orbit coupling is left out, which can move the gradients at and beside Ir. In our tests it moved some heavy elements' by next to nothing, and Bi's in Bi₂Se₃ by over half."], "caution": "Some of these results are doubtful; see the notes after them.", "values": {"sites": {"Ca": {"Vzz_1e21_V_per_m2": -1.16, "asymmetry": 0.0, "isotope": "43Ca", "quadrupole_coupling_size_MHz": 1.14, "highest_NQR_line_MHz": 0.245}, "Ru": {"Vzz_1e21_V_per_m2": -2.43, "asymmetry": 0.0, "isotope": "101Ru", "quadrupole_coupling_size_MHz": 27.1, "highest_NQR_line_MHz": 8.12}, "Ir": {"Vzz_1e21_V_per_m2": 0.69, "asymmetry": 0.0, "Vzz_axis": "along c", "isotope": "191Ir", "quadrupole_coupling_size_MHz": 13.7, "highest_NQR_line_MHz": 6.84}, "P": {"Vzz_1e21_V_per_m2": 3.31, "asymmetry": 0.74}}}, "structure": {"cell": {"a": 4.021, "c": 9.838}, "sites": [["Ca", "2a", 0, 0, 0], ["Ru", "2c", 0, 0.5, 0.25], ["Ir", "2d", 0, 0.5, 0.75], ["P", "4e", 0, 0, 0.3744]], "relaxed_in": "r²SCAN", "starting_structure": "a calculated one from the Alexandria database"}, "ground_state": {"method": "r²SCAN", "program": "dft", "energy_above_hull_meV_per_atom": 53, "magnetic_order": "none"}, "notes_on_the_results": {"notes": ["At Ir, a coarser mesh of k-points changes the gradient by 14%.", "By Löwdin's projections in the DFT code, Ir's d orbitals hold 8.10 electrons, and dxy + dx²−y² − (dxz + dyz)/2 − dz² is −0.18, with z along the axis of Vzz. These counts move charge from anions to cations, so they compare only between sites with like neighbours, and to about 0.03 electron. A positive imbalance makes Vzz more positive, but uneven p orbitals, which aren't counted, often outweigh it.", "The gradient at Ir is less sure than the known error says.", "At Ca, Ru and P, a coarser mesh of k-points may change the gradient by up to a quarter, or by 0.04 × 10²¹ V/m² where it is small."]}, "run_times": {"this_property": ["r²SCAN single point with electric field gradients (5 atoms, 4,800 k-points): 70 s on 4 vCPUs (Intel Xeon).", "r²SCAN single point with electric field gradients on a coarser k-mesh as a check (5 atoms, 2,304 k-points): 25 s on 4 vCPUs (Intel Xeon).", "r²SCAN single point (5 atoms, 1,125 k-points): 19 s on 4 vCPUs (Intel Xeon).", "Together these used 7.6 vCPU-minutes."]}}